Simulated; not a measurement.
{"formula": "LaMg2SnSi", "space_group": "I4mm", "property": "orbital make-up of the electronic states", "method": {"name": "r²SCAN, with Löwdin's projections of the states", "program": "our DFT code", "known_error": "In our tests on 61 crystals, our DFT code and VASP agreed within 0.05 eV on a centre and 1 point on a share nine times in ten, but another choice of orbitals often changes a share by 10 to 60% of itself, and typically moves a centre by 0.1 eV, or by 0.3 for an early metal's d and 0.7 for a metal's p."}, "notes": ["Our DFT code projects the states on free atoms' orbitals, made orthogonal by Löwdin's method, and our own script averages over energy, so counts and shares are approximate.", "A shell's centre is the mean energy of the middle 80% of its filled states, over all its element's atoms, and its marks are the means around their 10% and 90% points. Its count includes its share of the bonds, so a formally empty shell has one too.", "Energies are from the Fermi level, and states are counted down to −12 eV, or −17 for La 5d, Sn 5s, Sn 5p and Si 3p. A shell may have gaps between its marks, so its centre is a mean and needn't be a level. Weight in a distant band can pull a mark far out, and the centre too.", "Densities of states are of both spins, and are converged to about 5%, except beside narrow peaks and in dips. Those at the Fermi level are averaged over about 0.1 eV, so beside a steep edge they take in its tail.", "The rest of the states lies in shells that aren't named, such as most elements' outer s, or in no orbital, as between the atoms. Most metals' empty p shells aren't projected on, so their neighbours' counts and shares take in part of that weight.", "The d shell of La is wide enough to take in part of the neighbours' states, so its weight in the filled states and at the Fermi level can be too high.", "The f shell of La is empty in the free atom, so its count is mixed in from other states, and its weight in the filled states and at the Fermi level depends much on the projection.", "These states are calculated without spin–orbit coupling, which would split Sn 5p."], "values": {"filled_shells": {"La 5d": {"electrons_per_atom": 2.3, "centre_eV": -2.02, "lower_mark_eV": -6.7, "upper_mark_eV": -0.2}, "La 4f": {"electrons_per_atom": 0.2, "centre_eV": -1.28, "lower_mark_eV": -4.3, "upper_mark_eV": -0.1}, "Sn 5s": {"electrons_per_atom": 1.5, "centre_eV": -7.68, "lower_mark_eV": -9.2, "upper_mark_eV": -3.4}, "Sn 5p": {"electrons_per_atom": 3.5, "centre_eV": -2.52, "lower_mark_eV": -5.2, "upper_mark_eV": -0.7}, "Si 3p": {"electrons_per_atom": 3.6, "centre_eV": -2.67, "lower_mark_eV": -5.0, "upper_mark_eV": -1.0}}, "states_at_the_fermi_level_per_eV_per_atom": 0.49, "mean_states_per_eV_per_atom_in_ranges_from_the_fermi_level": {"−1.5 to 0 eV": 0.38, "−0.3 to 0 eV": 0.58, "0 to 0.3 eV": 0.35, "0 to 1.5 eV": 0.46}, "shares_at_the_fermi_level_percent": {"La 5d": 40, "Sn 5p": 17, "Si 3p": 16, "La 4f": 6, "Sn 5s": 3, "the rest": 19}, "states_at_the_fermi_level_per_eV_per_atom_of_its_element": {"La 5d": 0.96, "La 4f": 0.14, "Sn 5s": 0.071, "Sn 5p": 0.41, "Si 3p": 0.39}}, "structure": {"cell": {"a": 4.459, "c": 12.142}, "sites": [["La", "2a", 0, 0, 0], ["Mg", "4b", 0, 0.5, 0.2367], ["Sn", "2a", 0, 0, 0.3882], ["Si", "2a", 0, 0, 0.6074]], "relaxed_in": "r²SCAN", "starting_structure": "a calculated one from the Open Quantum Materials Database"}, "ground_state": {"method": "r²SCAN", "program": "our DFT code", "energy_above_hull_meV_per_atom": 56, "magnetic_order": "none"}, "notes_on_the_results": {"notes": ["Within 1.5 eV of the Fermi level the density of states, per eV and atom and averaged over about 0.1 eV, is highest (1.23) at the upper end of that range. Within 1.5 eV of the Fermi level it is lowest (0.26) at −1.15 eV."]}, "run_times": {"this_property": ["Our DFT code, r²SCAN single point with density of states (5 atoms, 9×9×9 k-mesh, 16×16×16 k-mesh for the density of states): 16 s on 16 vCPUs (AMD EPYC)."]}}